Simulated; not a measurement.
{"formula": "KCeSe2", "space_group": "R-3m", "property": "Bader charges", "method": {"name": "r²SCAN+rVV10, with Bader's analysis of the density", "program": "our DFT code", "known_error": "In our tests on over 100 crystals, our DFT code's and VASP's mean charges of an element differed by 0.01 e in the median, and by about 0.3 e at most, in perchlorates, where our DFT code's match a calculation with all the electrons."}, "notes": ["A Bader charge is not an oxidation state: in a salt it's usually smaller, and in an alloy it also counts how the atoms share the space.", "Our own script averages the atoms' charges, and gives any maximum of the density on a bond between two like atoms of a non-metal or metalloid to those atoms.", "The remaining notes are on the crystal's structure and ground state.", "r²SCAN leaves the 4f electron of trivalent Ce at the Fermi level, which can make an insulator a metal. A partly filled 4f shell has several states in r²SCAN, and a calculation can end in one that is up to 0.1 eV per atom above the lowest.", "r²SCAN+rVV10 can choose the wrong magnetic order, or give one to a crystal that really has none."], "caution": "The crystal's structure or ground state is in some doubt; see the notes after the results.", "structure": {"cell": {"a": 4.367, "c": 22.611}, "sites": [["K", "3a", 0, 0, 0], ["Ce", "3b", 0, 0, 0.5], ["Se", "6c", 0, 0, 0.2379]], "relaxed_in": "r²SCAN+rVV10", "starting_structure": "a calculated one from the Alexandria database"}, "values": {"mean_charges_e": {"K": 0.8, "Ce": 1.82, "Se": -1.31}, "mean_basin_volumes_Å3": {"K": 21.7, "Ce": 21.6, "Se": 40.6}}, "ground_state": {"method": "r²SCAN+rVV10", "program": "our DFT code", "energy_above_hull_meV_per_atom": 0, "magnetic_order": "ferromagnetic", "kind_of_order_is_decided_in_this_method": false}, "notes_on_the_results": {"notes": ["The remaining notes are on the crystal's structure and ground state.", "The magnetic order is undecided, since the lowest states are too close to rank with confidence.", "Beside the open 4f shell of trivalent Ce, the gap in r²SCAN+rVV10 usually opens at the 4f levels, and one of this size was typically a third of HSE06's in our tests."]}, "run_times": {"this_property": ["Our DFT code, r²SCAN+rVV10 single point with Bader charges (4 atoms, 392 k-points, spin-polarised): 45 s on 4 vCPUs (Intel Xeon)."]}}